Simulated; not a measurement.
{"formula": "SrCaAgGa", "space_group": "F-43m", "property": "Bader charges", "method": {"name": "r²SCAN, with Bader's analysis of the density", "program": "our DFT code", "known_error": "In our tests on over 100 crystals, our DFT code's and VASP's mean charges of an element differed by 0.01 e in the median, and by about 0.3 e at most, in perchlorates, where our DFT code's match a calculation with all the electrons."}, "notes": ["A Bader charge is not an oxidation state: in a salt it's usually smaller, and in an alloy it also counts how the atoms share the space.", "Our own script averages the atoms' charges, and gives any maximum of the density on a bond between two like atoms of a non-metal or metalloid to those atoms.", "Electrons between the atoms, as in an electride, count as an atom's unless the density has a maximum there."], "values": {"mean_charges_e": {"Sr": 1.28, "Ca": 1.33, "Ag": -1.2, "Ga": -1.41}, "mean_basin_volumes_Å3": {"Sr": 20.1, "Ca": 15.9, "Ag": 35.1, "Ga": 37.3}}, "structure": {"cell": {"a": 7.569}, "sites": [["Sr", "4a", 0, 0, 0], ["Ca", "4b", 0.5, 0.5, 0.5], ["Ag", "4c", 0.25, 0.25, 0.25], ["Ga", "4d", 0.75, 0.75, 0.75]], "relaxed_in": "r²SCAN", "starting_structure": "a calculated one from the Alexandria database"}, "ground_state": {"method": "r²SCAN", "program": "our DFT code", "energy_above_hull_meV_per_atom": 92, "magnetic_order": "none"}, "run_times": {"this_property": ["Our DFT code, r²SCAN single point with Bader charges (4 atoms, 2,000 k-points): 8 s on 4 vCPUs (Intel Xeon)."]}}